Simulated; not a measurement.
{"formula": "CaAl2S4", "space_group": "Cccm", "property": "lattice thermal conductivity", "of": {"temperature_K": 600}, "method": {"name": "the phonons' Boltzmann equation with three-phonon, four-phonon and isotope scattering, and wave-like tunnelling between branches, on forces from r²SCAN", "program": "The DFT code, phono3py 4.13 and FourPhonon 1.3, with our own scripts for the force constants", "known_error": "In our test of r²SCAN near 300 K on 7 crystals with such strongly damped phonons, it was typically a factor of 1.4 from the measured value, and mostly too low."}, "notes": ["The crystal is taken as perfectly ordered, and any mixing of its elements on one kind of site, as in a solid solution, would usually lower the conductivity, and greatly if their masses differ widely.", "The conductivity is a mean over directions, for the perfect lattice as it is at 0 K, whether or not that survives to this temperature.", "The force constants were fitted to the forces in 100 randomly displaced supercells, with Born charges found by perturbation theory with r²SCAN.", "The strongest bonds set the cubic forces' share, which says little of a loosely held atom.", "The carriers' medians are weighted by the heat that each mode carries, and that of the free path needn't be the product of the other two. These medians follow whichever modes still carry the heat, so more scattering can raise them.", "The carriers' speed along a direction is only its part that way, and the figures that name no direction are of the mean.", "Branches are counted from the lowest at each wavevector.", "The phonons' mesh has 550 wavevectors, and a listed mode's share of the heat is that of all its equivalent wavevectors together. The modes nearest Γ also stand for the longer waves that the mesh misses, so their shares, and those of the lowest frequencies, depend on the mesh. The four-phonon rates are sampled at random, so the lifetime and share of a mode that is scattered mostly that way can be far off.", "Tunnelling between branches is in the conductivity, and is left out of the shares of the heat and of the medians.", "An element's sites are numbered in the order in which the structure lists them.", "Wavevectors q are in the reciprocal axes of the conventional cell.", "The remaining notes are on the crystal's structure and ground state.", "The gap in r²SCAN is typically 20 to 30% too narrow, by our tests."], "caution": "Some of these results are doubtful; see the notes after them.", "values": {"conductivity_W_per_m_K": 1.7, "conductivity_by_axis_W_per_m_K": {"a": 3.1, "b": 1.1, "c": 0.99}, "isotopically_pure_conductivity_W_per_m_K": 1.7, "conductivity_in_100_nm_grains_W_per_m_K": 1.5, "conductivity_by_axis_within_one_100_nm_grain_W_per_m_K": {"a": 2.8, "b": 1.0, "c": 0.88}, "frequency_below_which_heat_is_carried_in_100_nm_grains_cm-1": {"50%": 104, "90%": 371}, "percent_of_heat_by_the_lowest_three_branches_in_100_nm_grains": 42, "lattice_thermal_diffusivity_mm2_per_s": 0.96, "isochoric_heat_capacity_MJ_per_m3_K": 1.81, "heat_carriers": {"median_free_path_nm": 3.7, "median_speed_km_per_s": 3.0, "median_lifetime_ps": 1.3, "percent_of_heat_capacity_that_carries_half_the_heat": 3.1}, "heat_carriers_along_the_best_direction": {"median_speed_km_per_s": 2.6, "median_lifetime_ps": 1.1, "percent_of_heat_capacity_that_carries_half_the_heat": 3.0}, "heat_carriers_along_the_worst_direction": {"median_speed_km_per_s": 2.1, "median_lifetime_ps": 2.0, "percent_of_heat_capacity_that_carries_half_the_heat": 0.42}, "frequency_below_which_heat_is_carried_cm-1": {"50%": 84, "90%": 340}, "percent_of_heat_by_frequency_cm-1": {"0 to 50": 31, "50 to 100": 24, "100 to 150": 12, "150 to 200": 9, "200 to 250": 6, "250 to 300": 7, "300 to 350": 2, "350 to 400": 1, "400 to 450": 5, "over 450": 4}, "percent_of_heat_by_branch": {"1": 12, "2": 17, "3": 19, "4": 4, "5": 4, "6": 2, "7 to 42": 43}, "modes_that_carry_the_most_heat": [{"branch": 3, "at": "q = (1/11, 0, 0)", "equivalent_wavevectors": 2, "frequency_cm-1": 39, "speed_km_per_s": 7.5, "lifetime_ps": 21, "percent_of_heat": 6.0}, {"branch": 3, "at": "q = (1/11, 0, 1/5)", "equivalent_wavevectors": 4, "frequency_cm-1": 50, "speed_km_per_s": 6.1, "lifetime_ps": 5.0, "percent_of_heat": 2.0}, {"branch": 2, "at": "q = (1/11, 0, 1/5)", "equivalent_wavevectors": 4, "frequency_cm-1": 33, "speed_km_per_s": 3.8, "lifetime_ps": 12, "percent_of_heat": 1.9}, {"branch": 3, "at": "q = (1/11, 1/5, 0)", "equivalent_wavevectors": 4, "frequency_cm-1": 49, "speed_km_per_s": 6.2, "lifetime_ps": 3.9, "percent_of_heat": 1.6}, {"branch": 3, "at": "q = (0, 0, 1/5)", "equivalent_wavevectors": 2, "frequency_cm-1": 36, "speed_km_per_s": 5.3, "lifetime_ps": 7.6, "percent_of_heat": 1.5}, {"branch": 2, "at": "q = (1/11, 1/5, 0)", "equivalent_wavevectors": 4, "frequency_cm-1": 32, "speed_km_per_s": 3.8, "lifetime_ps": 9.9, "percent_of_heat": 1.5}, {"branch": 1, "at": "q = (1/11, 0, 0)", "equivalent_wavevectors": 2, "frequency_cm-1": 17, "speed_km_per_s": 3.3, "lifetime_ps": 28, "percent_of_heat": 1.5}, {"branch": 3, "at": "q = (1/11, 1/5, 1/5)", "equivalent_wavevectors": 8, "frequency_cm-1": 57, "speed_km_per_s": 5.4, "lifetime_ps": 2.4, "percent_of_heat": 1.4}], "heat_capacity_weighted_anharmonic_linewidth_percent_of_frequency": 4.1, "cubic_forces_at_classical_thermal_displacements_percent_of_harmonic": 22, "four_phonon_percent_of_heat_carrying_phonons_scattering": 21, "tunnelling_percent_of_conductivity": 18}, "structure": {"cell": {"a": 5.938, "b": 10.189, "c": 10.188}, "sites": [["Ca", "4a", 0, 0, 0.25], ["Al", "8l", 0.0012, 0.2631, 0], ["S", "8k", 0.25, 0.25, 0.1674], ["S", "8l", 0.23, 0.9163, 0]], "relaxed_in": "r²SCAN", "starting_structure": "a calculated one from the Alexandria database"}, "ground_state": {"method": "r²SCAN", "program": "dft", "energy_above_hull_meV_per_atom": 14, "magnetic_order": "none"}, "notes_on_the_results": {"notes": ["The conductivity would be 28% higher without four-phonon scattering, and unchanged in the relaxation-time approximation.", "Our own correction for the longest sound waves, which phono3py's mesh samples poorly, gives 8% of the conductivity.", "The grains' walls are taken to scatter every phonon. The conductivity in grains includes 0.32 W/(m K) of tunnelling, which was calculated again with the walls' scattering added to the modes' widths. The values by axis within one grain include tunnelling.", "Tunnelling isn't calculated again for the mean values without four-phonon scattering and with one isotope of each element, but is held at 0.32 W/(m K).", "By the fitted force constants, the lowest optical mode at Γ is 70 cm⁻¹, moving the atoms mostly along b, with 68% of its kinetic energy on S (36% on S2 and 31% on S1) and 29% on Al; and the lowest mode of the waves that double the cell, at q = (0, 0, 1/2), is 40 cm⁻¹, moving the atoms mostly along b, with 60% of its kinetic energy on S (30% on S2 and 30% on S1), 24% on Al and 15% on Ca. Under 40 cm⁻¹ the fit can be off by tens of cm⁻¹, and can hide a weak instability. A mode can be low because its atoms are heavy, so these shares needn't show which atom is held most loosely.", "At 600 K its phonons are strongly damped. Heat then also shifts their frequencies, which is left out, and can change the value by a third or more.", "A separate calculation of its harmonic spectrum, by frozen waves, found no imaginary mode at its own wavevectors.", "The remaining notes are on the crystal's structure and ground state.", "The crystal lies 14 meV per atom above another structure of this formula, one from the Materials Project in space group Fddd."]}, "run_times": {"this_property": ["Drawing of randomly displaced supercells: 1 s on 4 vCPUs (AMD EPYC).", "r²SCAN single point, 102 runs: from 7 s (56 atoms, 6 k-points) to 20 s (70 atoms, 12 k-points) on 16 vCPUs (AMD EPYC), summing to 18 min.", "r²SCAN single point, 2 runs (42 atoms, 6 k-points): 15 to 16 s each on 4 vCPUs (AMD EPYC).", "r²SCAN DFPT permittivity and Born charges with their ground state (14 atoms, 32 k-points, further k-points of its own for the field's response): 10 s on 16 vCPUs (AMD EPYC).", "phono3py and FourPhonon, phonon Boltzmann transport with three-phonon scattering and randomly sampled four-phonon processes, after a fit of force constants to given forces (14 atoms, 550 three-phonon q-points): 4.9 min on 16 vCPUs (AMD EPYC).", "Together these used 6.2 vCPU-hours."]}}